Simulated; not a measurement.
{"reaction": "Ti(OiPr)4 + H2S → Ti(OiPr)3(SH) + iPrOH", "what": "Exchange of OiPr in tetraisopropoxotitanium (TTIP) with H2S, in the gas", "ligands": {"OiPr": "isopropoxo", "SH": "sulfanyl"}, "about": "Each species is calculated as one uncharged molecule in vacuum, in its lowest form found, whatever its form in a real solid, liquid or vapour. Molecules are chosen to fill series, and some have never been made.", "series": ["Exchange of OiPr in M(OiPr)4 with H2S, in the gas", "Exchange of X in TiX4 with H2S, in the gas", "Exchange of OiPr in Ti(OiPr)4 with a co-reactant, in the gas"], "method": {"program": "The DFT code, in Gaussian basis sets, with all electrons and scalar relativity (X2C).", "structures": "Shapes, conformers and spins were searched with the learned potential OrbMol-v2. The lowest few of each spin were then relaxed in PBE0-D3(BJ), which also gave the harmonic vibrations. That used x2c-TZVPPall on C and H, and the energies' basis on other atoms.", "energies": "Single points on those structures, each with a search for lower electronic states, in x2c-TZVPPall (quadruple zeta from K on) with added diffuse functions, and with no counterpoise correction. Open shells are unrestricted, and so is a singlet where that lowers it. Each species has the spin that is lowest in ωB97M-V, which is the main method. ωB97M(2) is a double hybrid.", "thermal_terms": "An ideal gas at 1 bar, of rigid rotors with PBE0-D3(BJ)'s unscaled harmonic vibrations. The entropy of modes under about 100 cm⁻¹ is damped by Grimme's formula. Only one conformer counts, so entropies and free energies of floppy molecules are rough. All the methods share these terms, and the spin–orbit shift.", "charges_and_bond_orders": "Intrinsic charges and spin populations come from the DFT code's own form of intrinsic atomic orbitals, and bond orders are Wiberg–Mayer indices in similar orbitals.", "spin_orbit_coupling": "Only degenerate radicals' first-order lowering is counted, from their PBE0 orbitals, or for a free atom from the DFT code's built-in PBE atom."}, "check_against_measurements": "This reaction counts as unchecked, as the check had too few cases like it. On 30 measured exchange enthalpies (nearly all the mean, per ligand, of replacing all of a centre's halides, methyls or hydrides with HF or water), ωB97M-V is off by a mean of 5 kJ/mol (11%), and passes the marks that were set beforehand.", "check_of_the_search": "Of 139 random reactions that were searched again, with 2.5 times the effort and other random starts, 0 of 263 species and 2 of 32 saddles came out over 4 kJ/mol lower. The largest fall in a barrier was 41 kJ/mol (13%). The reaction enthalpies moved by a mean of 0.1 kJ/mol (0.04%). That leaves out 1 whose repeat hadn't ended.", "products_less_reactants": {"enthalpy_at_298_K_kJ_per_mol": {"ωB97M-V": 35.5, "PBE0-D3(BJ)": 29.0, "r²SCAN-D4": 32.7, "ωB97M(2)": 31.7}, "agreement": "The 4 values agree on its sign. They span 6 kJ/mol, or 18% of ωB97M-V's.", "its_parts_kJ_per_mol": {"ωB97M-V electronic energy": 27.2, "spin–orbit shift": 0.0, "PBE0-D3(BJ) zero-point energy": 10.7, "heating to 298 K": -2.5}, "PBE0-D3(BJ)_entropy_at_298_K_J_per_mol_K": 40, "ωB97M-V_Gibbs_energy_at_1_bar_kJ_per_mol": {"298 K": 24, "500 K": 13, "700 K": 2}, "D3(BJ)_dispersion's_part_of_PBE0's_value_kJ_per_mol": 8.5}, "barrier": {"path": "One step, in the reactant's spin, in which one molecule of the co-reactant binds to the centre, and passes a hydrogen to the leaving ligand's donor atom. No other mechanism was searched, and one may be faster. Any complex of the two reactants isn't calculated here. Where a Lewis acid meets a base such as NH3 or H2O, the barrier from their complex can be higher by 100 kJ/mol or more.", "search": "It's the lowest found in 48 tries with the learned potential OrbMol-v2, refined in PBE0-D3(BJ). Only the potential's own saddle, which lies close by, was followed downhill to both sides.", "check_against_measurements": "This kind of step is unchecked, as the check had no such case. A check on 9 measured activation energies (of β-hydride elimination from alkyls of B, Al and Ga, and of the decay of SiH4, Si2H6 and GeH4) missed its marks, as only 5 gave a saddle in PBE0. With ωB97M-V added for such saddles, 9 of the same cases give one, and ωB97M-V is off by a mean of 10 kJ/mol (6.3%), and most on Si2H6, whose saddle lies under its products. Its changes between like molecules are 83% off, and too few are clear for a verdict.", "notes": ["In enthalpy the saddle lies below the separate products, so parting those takes more than this barrier."], "from_the_separate_reactants_to_the_saddle_without_tunnelling": {"enthalpy_at_298_K_kJ_per_mol": {"ωB97M-V": 31.6, "PBE0-D3(BJ)": 19.8, "r²SCAN-D4": 14.9, "ωB97M(2)": 27.3}, "agreement": "The 4 values agree on its sign. They span 17 kJ/mol, or 53% of ωB97M-V's.", "its_parts_kJ_per_mol": {"ωB97M-V electronic energy": 34.6, "spin–orbit shift": 0.0, "PBE0-D3(BJ) zero-point energy": 0.7, "heating to 298 K": -3.7}, "PBE0-D3(BJ)_entropy_at_298_K_J_per_mol_K": -167, "ωB97M-V_Gibbs_energy_at_1_bar_kJ_per_mol": {"298 K": 81, "500 K": 115, "700 K": 148}, "D3(BJ)_dispersion's_part_of_PBE0's_value_kJ_per_mol": -17.3}, "saddle_in_PBE0-D3(BJ)": {"imaginary_wavenumber_cm⁻¹": 829, "breaking": [{"bond": "S–H", "length_Å": 1.607, "order": 0.52}, {"bond": "Ti–O", "length_Å": 1.967, "order": 0.53}], "forming": [{"bond": "O–H", "length_Å": 1.222, "order": 0.38}, {"bond": "Ti–S", "length_Å": 2.882, "order": 0.24}], "moving_hydrogen's_intrinsic_charge_e": 0.25, "centre's_intrinsic_charge_e": 1.48, "atoms_Å": "Ti 0.000 0.000 0.000; C -1.953 -2.963 -0.451; C -2.582 -1.611 -0.193; C -3.769 -1.336 -1.094; O -1.631 -0.589 -0.379; H -2.677 -3.762 -0.276; H -1.101 -3.115 0.213; H -1.607 -3.031 -1.485; H -2.901 -1.565 0.856; H -4.552 -2.080 -0.932; H -4.184 -0.348 -0.892; H -3.467 -1.378 -2.143; C -1.330 2.108 -2.573; C -0.007 1.380 -2.708; C -0.097 0.194 -3.649; O 0.445 0.948 -1.445; H -1.237 2.950 -1.885; H -2.093 1.429 -2.189; H -1.657 2.489 -3.543; H 0.750 2.079 -3.088; H -0.841 -0.516 -3.281; H 0.865 -0.314 -3.720; H -0.392 0.518 -4.649; C 1.931 -2.864 -1.638; C 2.345 -1.662 -0.813; C 3.538 -1.953 0.075; O 1.264 -1.255 -0.007; H 2.750 -3.188 -2.283; H 1.655 -3.693 -0.983; H 1.072 -2.621 -2.264; H 2.594 -0.833 -1.490; H 3.303 -2.767 0.764; H 4.401 -2.245 -0.526; H 3.805 -1.072 0.659; C 0.792 3.655 0.664; C 1.167 2.478 1.537; C 2.579 1.991 1.281; O 0.231 1.424 1.337; H 0.881 3.385 -0.389; H -0.235 3.965 0.860; H 1.453 4.501 0.862; H 1.074 2.768 2.590; H 3.302 2.780 1.496; H 2.693 1.700 0.234; H 2.812 1.131 1.910; S -0.590 -0.807 2.703; H -0.043 0.626 2.222; H 0.635 -1.337 2.824"}}, "rates": {"method": "Transition-state theory for this one path, with no tunnelling or recrossing, for a free precursor molecule in 100 Pa of the co-reactant. It's capped where the step or its reverse would outrun the collisions of hard spheres 5 Å across. Where the two bind by over about 90 kJ/mol, most of the precursor can be held as their complex, and reacts more slowly than this. It's the forward rate alone, in the high-pressure limit, so a small molecule at a reactor's pressure can be far slower, and a surface far faster. The rates aren't checked against measurements, and an error of 10 kJ/mol changes one 8-fold at 300 °C. The methods share their entropies, whose error can be tenfold too, and isn't in the spread.", "200 °C": {"log10_of_the_rate_per_s": {"ωB97M-V": -2.2, "PBE0-D3(BJ)": -0.9, "r²SCAN-D4": -0.4, "ωB97M(2)": -1.8}, "spread_across_methods_in_powers_of_ten": 1.8, "in_ωB97M-V": {"set_by": "the saddle", "ΔH_kJ_per_mol": 33, "log10_of_the_prefactor_of_exp(−ΔH/RT)_per_s": 1.4}}, "300 °C": {"log10_of_the_rate_per_s": {"ωB97M-V": -1.5, "PBE0-D3(BJ)": -0.5, "r²SCAN-D4": 0.0, "ωB97M(2)": -1.1}, "spread_across_methods_in_powers_of_ten": 1.5, "in_ωB97M-V": {"set_by": "the saddle", "ΔH_kJ_per_mol": 33, "log10_of_the_prefactor_of_exp(−ΔH/RT)_per_s": 1.5}}, "400 °C": {"log10_of_the_rate_per_s": {"ωB97M-V": -1.0, "PBE0-D3(BJ)": -0.1, "r²SCAN-D4": 0.3, "ωB97M(2)": -0.7}, "spread_across_methods_in_powers_of_ten": 1.3, "in_ωB97M-V": {"set_by": "the saddle", "ΔH_kJ_per_mol": 34, "log10_of_the_prefactor_of_exp(−ΔH/RT)_per_s": 1.7}}}, "species": [{"species": "Ti(OiPr)4", "name": "tetraisopropoxotitanium (TTIP)", "formula": "C12H28O4Ti", "spin": "singlet", "starts_relaxed": {"by the learned potential": 56, "by DFT, until clearly higher": 2}, "in_PBE0-D3(BJ)": {"bonds_to_the_centre": [{"ligand": "OiPr", "count": 4, "distances_Å": {"Ti–O": 1.792}, "bond_order": 0.98, "relaxed_force_constant_N_per_m": 344, "ligand's_intrinsic_charge_e": -0.37}], "angles_degrees": {"O–Ti–O": [108, 109, 110, 111]}, "centre's_charge_e": {"intrinsic": 1.48, "Bader": 2.32}, "dipole_moment_D": 1.73, "highest_filled_level_eV": -7.33, "orbital_gap_eV": 6.83, "zero_point_energy_kJ_per_mol": 1031.8, "entropy_at_298_K_J_per_mol_K": 687, "strongest_harmonic_infrared_bands_[cm⁻¹,km/mol]": [[626, 299], [1033, 577], [1175, 992], [1192, 406], [3129, 300]], "atoms_Å": "Ti 0.000 0.000 0.000; C -1.862 -3.023 0.758; C -2.476 -1.800 0.104; C -2.776 -2.026 -1.366; O -1.633 -0.690 0.260; H -2.532 -3.881 0.680; H -1.664 -2.831 1.813; H -0.916 -3.273 0.273; H -3.416 -1.559 0.619; H -3.481 -2.850 -1.496; H -3.209 -1.130 -1.812; H -1.857 -2.272 -1.905; C -1.978 2.315 -1.919; C -0.645 1.803 -2.430; C -0.793 0.951 -3.676; O 0.007 1.066 -1.431; H -1.836 2.925 -1.026; H -2.628 1.476 -1.659; H -2.476 2.921 -2.678; H -0.002 2.662 -2.665; H -1.430 0.089 -3.467; H 0.180 0.590 -4.010; H -1.245 1.527 -4.486; C 3.101 -0.879 -1.675; C 2.093 -1.902 -1.184; C 1.335 -2.549 -2.328; O 1.195 -1.304 -0.287; H 3.828 -1.343 -2.345; H 2.588 -0.080 -2.215; H 3.637 -0.438 -0.834; H 2.626 -2.684 -0.627; H 0.795 -1.788 -2.896; H 2.019 -3.064 -3.005; H 0.615 -3.275 -1.948; C 0.696 3.345 1.372; C 1.264 2.027 1.865; C 2.691 1.812 1.394; O 0.444 0.967 1.453; H 0.702 3.369 0.280; H -0.332 3.468 1.716; H 1.288 4.185 1.740; H 1.254 2.027 2.963; H 3.351 2.590 1.784; H 2.736 1.841 0.302; H 3.061 0.842 1.730"}}, {"species": "H2S", "name": "hydrogen sulfide", "formula": "H2S", "smiles": "S", "spin": "singlet"}, {"species": "Ti(OiPr)3(SH)", "name": "triisopropoxo(sulfanyl)titanium", "formula": "C9H22O3STi", "spin": "singlet", "starts_relaxed": {"by the learned potential": 72, "by DFT, until clearly higher": 2}, "in_PBE0-D3(BJ)": {"bonds_to_the_centre": [{"ligand": "OiPr", "count": 1, "distances_Å": {"Ti–O": 1.756}, "bond_order": 1.08, "relaxed_force_constant_N_per_m": 445, "ligand's_intrinsic_charge_e": -0.3}, {"ligand": "OiPr", "count": 2, "distances_Å": {"Ti–O": 1.781}, "bond_order": 1.02, "relaxed_force_constant_N_per_m": 370, "ligand's_intrinsic_charge_e": -0.33}, {"ligand": "SH", "count": 1, "distances_Å": {"Ti–S": 2.336}, "bond_order": 0.9, "relaxed_force_constant_N_per_m": 174, "ligand's_intrinsic_charge_e": -0.41}], "angles_degrees": {"O–Ti–O": [109, 114, 115], "O–Ti–S": [100, 109, 110]}, "centre's_charge_e": {"intrinsic": 1.38, "Bader": 2.22}, "dipole_moment_D": 2.36, "highest_filled_level_eV": -6.77, "orbital_gap_eV": 5.55, "zero_point_energy_kJ_per_mol": 798.4, "entropy_at_298_K_J_per_mol_K": 629, "strongest_harmonic_infrared_bands_[cm⁻¹,km/mol]": [[1032, 414], [1167, 601], [1172, 270], [1220, 186], [3132, 195]], "atoms_Å": "Ti 0.000 0.000 0.000; C -3.619 1.253 -0.156; C -2.698 1.231 1.047; C -2.584 2.583 1.720; O -1.427 0.800 0.638; H -3.251 1.966 -0.896; H -3.664 0.269 -0.623; H -4.628 1.546 0.140; H -3.074 0.498 1.773; H -1.898 2.535 2.567; H -3.559 2.910 2.084; H -2.211 3.326 1.013; C -1.900 -2.634 1.137; C -0.429 -2.872 0.854; C -0.216 -3.788 -0.334; O 0.236 -1.652 0.621; H -2.403 -3.574 1.373; H -2.385 -2.196 0.261; H -2.025 -1.955 1.981; H 0.037 -3.319 1.741; H -0.662 -3.348 -1.229; H -0.678 -4.761 -0.156; H 0.849 -3.938 -0.515; C 2.873 2.171 -1.309; C 2.125 2.170 0.008; C 1.093 3.279 0.083; O 1.520 0.911 0.190; H 3.605 1.363 -1.334; H 2.172 2.031 -2.135; H 3.396 3.119 -1.453; H 2.842 2.295 0.829; H 1.572 4.255 -0.006; H 0.371 3.175 -0.731; H 0.555 3.242 1.031; S -0.565 -0.116 -2.263; H 0.563 -0.762 -2.608"}}, {"species": "iPrOH", "name": "isopropanol", "formula": "C3H8O", "smiles": "CC(C)O", "spin": "singlet"}], "run_times": ["search over shapes, conformers and spins, with the learned potential OrbMol-v2, 4 runs (3 to 45 atoms): 17 to 1,999 s each on 4 vCPUs (AMD EPYC).", "PBE0-D3(BJ) relaxations and vibrations, in the DFT code, 2 runs (36 to 45 atoms): 665 to 668 s each on 16 vCPUs (AMD EPYC).", "single points in four functionals, with PBE0's charges and bond orders, in the DFT code, 2 runs (36 to 45 atoms): 293 to 297 s each on 16 vCPUs (AMD EPYC).", "PBE0-D3(BJ) relaxations and vibrations, in the DFT code, 2 runs (3 to 12 atoms): 8 to 21 s each on 4 vCPUs (AMD EPYC).", "single points in four functionals, with PBE0's charges and bond orders, in the DFT code, 2 runs (3 to 12 atoms): 10 to 40 s each on 4 vCPUs (AMD EPYC).", "search for the saddle point, with the learned potential OrbMol-v2 (48 atoms): 2,979 s on 4 vCPUs (AMD EPYC).", "PBE0-D3(BJ) saddle search and vibrations, in the DFT code (48 atoms): 531 s on 32 vCPUs (AMD EPYC).", "single points in four functionals, with PBE0's charges and bond orders, in the DFT code (48 atoms): 383 s on 32 vCPUs (AMD EPYC)."]}